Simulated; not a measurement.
{"formula": "Tl2VCl6", "space_group": "I4/mmm", "property": "a calculation that gave no result", "of": {"calculation": "magnetocrystalline anisotropy", "settings": {"functional": "r2SCAN", "self-consistent": false}}, "method": {"name": "magnetocrystalline anisotropy, for the crystal as relaxed in r²SCAN+U+rVV10 (U = 1 eV on V)", "program": "dft"}, "notes": ["The remaining notes are on the crystal's structure and ground state.", "The ground state leaves out spin–orbit coupling, which may narrow or close its gap.", "In our tests on five chlorides and bromides, the gap in r²SCAN with a U was up to 1.5 eV too narrow.", "r²SCAN+U+rVV10 can choose the wrong magnetic order, or give one to a crystal that really has none.", "A U can give moments to a compound with one d electron that really has none, as it does the metal SrVO₃, and VO₂, whose ions really pair."], "caution": "The crystal's structure or ground state is in some doubt; see the notes after the results.", "structure": {"cell": {"a": 6.87, "c": 9.522}, "sites": [["Tl", "4d", 0, 0.5, 0.25], ["V", "2a", 0, 0, 0], ["Cl", "4e", 0, 0, 0.2412], ["Cl", "8h", 0.2387, 0.2387, 0]], "relaxed_in": "r²SCAN+U+rVV10 (U = 1 eV on V)", "starting_structure": "a calculated one from the Alexandria database"}, "ground_state": {"method": "r²SCAN+U+rVV10", "program": "dft", "energy_above_hull_meV_per_atom": 0, "magnetic_order": "ferromagnetic", "kind_of_order_is_decided_in_this_method": false}, "notes_on_the_results": {"notes": ["The anisotropy is not settled, since second variation comes out unstable, and self-consistent runs alone aren't made for an order of so low a symmetry. The finest k-mesh has 36 points, with a smearing of 0.05 eV. An unstable response may be the method's fault, or the calculated collinear order may be no minimum.", "The remaining notes are on the crystal's structure and ground state.", "The crystal's relaxation began in space group P2_1/c with 18 atoms in the primitive cell, and ended within 0.03 Å of the higher symmetry of space group I4/mmm.", "The magnetic order is undecided, since the lowest states are too close to rank with confidence.", "The gap depends on the order: in r²SCAN+U+rVV10 and on the same k-points, another state, with opposed spins and no net moment, has a gap that is 0.19 eV wider.", "The bands are those of the cell of 18 atoms that gives the energy. It is made of copies or near copies of a smaller one, of 9 atoms, but a fresh run in that ended 0.8 meV per atom higher, with a gap of 0.71 eV on its own k-mesh. Such a difference can come from another state of the electrons, from a slight distortion that is lost, or from the k-mesh.", "A further start on the same structure and k-points, with the DFT code's light search for a lower state, ended at the same energy, as far as two builds can be compared. That search tries few states, and is no full test of this one's stability, so there may be a lower one, with other bands.", "No gap with spin–orbit coupling is given, since the r²SCAN+U+rVV10 runs with it weren't set up from these bands."]}, "run_times": {"this_calculation": ["r²SCAN single point with force-theorem magnetic anisotropy, stopped by an error, 3 runs (18 atoms, 36 k-points, spin-polarised): 48 s to 2.8 min each on 16 vCPUs, summing to 5.2 min.", "r²SCAN single point (18 atoms, 36 k-points, spin-polarised): 46 s on 16 vCPUs (Intel Xeon).", "pymatgen, Ewald sums of magnetic dipoles: 1 s on 4 vCPUs (AMD EPYC).", "Together these used 96 vCPU-minutes."]}}